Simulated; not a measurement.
{"formula": "Hf2Ni3Zn2", "space_group": "R-3m", "property": "Bader charges", "method": {"name": "r²SCAN, with Bader's analysis of the density", "program": "our DFT code", "known_error": "In our tests on over 100 crystals, our DFT code's and VASP's mean charges of an element differed by 0.01 e in the median, and by about 0.3 e at most, in perchlorates, where our DFT code's match a calculation with all the electrons."}, "notes": ["Sites are numbered by element in the order of the structure's list, and are given only where an element's atoms differ by 0.05 e or more.", "A Bader charge is not an oxidation state: in a salt it's usually smaller, and in an alloy it also counts how the atoms share the space.", "Our own script averages the atoms' charges, and gives any maximum of the density on a bond between two like atoms of a non-metal or metalloid to those atoms.", "Electrons between the atoms, as in an electride, count as an atom's unless the density has a maximum there.", "The values leave out spin–orbit coupling."], "caution": "The crystal's structure or ground state is in some doubt; see the notes after the results.", "values": {"mean_charges_e": {"Hf": 1.56, "Ni": -0.97, "Zn": -0.1}, "charges_of_unlike_sites_e": {"Ni1": -0.71, "Ni2": -1.1}, "mean_basin_volumes_Å3": {"Hf": 13.8, "Ni": 15.2, "Zn": 15.3}}, "structure": {"cell": {"a": 4.355, "c": 18.997}, "sites": [["Hf", "6c", 0, 0, 0.3911], ["Ni", "3a", 0, 0, 0], ["Ni", "6c", 0, 0, 0.2572], ["Zn", "6c", 0, 0, 0.1323]], "relaxed_in": "r²SCAN", "starting_structure": "a calculated one from the Alexandria database"}, "ground_state": {"method": "r²SCAN", "program": "our DFT code", "energy_above_hull_meV_per_atom": 70, "magnetic_order": "ferromagnetic"}, "notes_on_the_results": {"notes": ["The remaining notes are on the crystal's structure and ground state.", "DFT often gives a metal weak moments that the real one lacks, so this one's may not be real."]}, "run_times": {"this_property": ["Our DFT code, r²SCAN single point with Bader charges (7 atoms, 864 k-points, spin-polarised): 99 s on 4 vCPUs (Intel Xeon)."]}}